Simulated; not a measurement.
{"formula": "BaPt2Zn4", "space_group": "P4_2/mnm", "property": "orbital make-up of the electronic states", "method": {"name": "r²SCAN, with Löwdin's projections of the states", "program": "our DFT code", "known_error": "In our tests on 61 crystals, our DFT code and VASP agreed within 0.05 eV on a centre and 1 point on a share nine times in ten, but another choice of orbitals often changes a share by 10 to 60% of itself, and typically moves a centre by 0.1 eV, or by 0.3 for an early metal's d and 0.7 for a metal's p."}, "notes": ["Our DFT code projects the states on free atoms' orbitals, made orthogonal by Löwdin's method, and our own script averages over energy, so counts and shares are approximate.", "A shell's centre is the mean energy of the middle 80% of its filled states, over all its element's atoms, and its marks are the means around their 10% and 90% points. Its count includes its share of the bonds, so a formally empty shell has one too.", "In our tests against measurement (in arXiv:1505.05245 and arXiv:2007.11150), r²SCAN put the d states of Zn and Cd 1.6 to 3.2 eV too high.", "Energies are from the Fermi level, and states are counted down to −12 eV, or −17 for Ba 5p and Zn 3d. A shell may have gaps between its marks, so its centre is a mean and needn't be a level. Weight in a distant band can pull a mark far out, and the centre too.", "Densities of states are of both spins, and are converged to about 5%, except beside narrow peaks and in dips. Those at the Fermi level are averaged over about 0.1 eV, so beside a steep edge they take in its tail.", "The empty d shell of Ba is projected on for the shares, and not for the counts.", "The d shell of Ba is wide enough to take in part of the neighbours' states, so its weight at the Fermi level can be too high.", "These states are calculated without spin–orbit coupling, which would split Ba 5p and Pt 5d."], "caution": "Some of these results are doubtful; see the notes after them.", "values": {"filled_shells": {"Ba 5p": {"electrons_per_atom": 6.0, "centre_eV": -13.39, "lower_mark_eV": -13.6, "upper_mark_eV": -12.1}, "Pt 5d": {"electrons_per_atom": 9.4, "centre_eV": -3.2, "lower_mark_eV": -5.0, "upper_mark_eV": -2.3}, "Zn 3d": {"electrons_per_atom": 10.0, "centre_eV": -7.45, "lower_mark_eV": -7.9, "upper_mark_eV": -7.0}}, "states_at_the_fermi_level_per_eV_per_atom": 0.27, "mean_states_per_eV_per_atom_in_ranges_from_the_fermi_level": {"−1.5 to 0 eV": 0.3, "−0.3 to 0 eV": 0.27, "0 to 0.3 eV": 0.27, "0 to 1.5 eV": 0.32}, "shares_at_the_fermi_level_percent": {"Ba 5d": 18, "Pt 5d": 17, "Zn 3d": 1, "the rest": 64}, "states_at_the_fermi_level_per_eV_per_atom_of_its_element": {"Ba 5d": 0.34, "Pt 5d": 0.15, "Zn 3d": 0.006}}, "structure": {"cell": {"a": 7.954, "c": 4.091}, "sites": [["Ba", "2a", 0, 0, 0], ["Pt", "4f", 0.2738, 0.2738, 0], ["Zn", "8i", 0.1487, 0.5854, 0]], "relaxed_in": "r²SCAN", "starting_structure": "a calculated one from the Alexandria database"}, "ground_state": {"method": "r²SCAN", "program": "our DFT code", "energy_above_hull_meV_per_atom": 4, "magnetic_order": "none"}, "notes_on_the_results": {"notes": ["Within 1.5 eV of the Fermi level the density of states, per eV and atom and averaged over about 0.1 eV, is highest (0.42) at +0.65 eV. Within 1.5 eV of the Fermi level it is lowest (0.24) at −0.85 eV.", "The rest of the states lies in shells that aren't named, such as most elements' outer s, or in no orbital, as between the atoms. At the Fermi level it is so large that the named shells are a poor description. Most metals' empty p shells aren't projected on, so their neighbours' counts and shares take in part of that weight."]}, "run_times": {"this_property": ["Our DFT code, r²SCAN single point with density of states, 2 runs (14 atoms, 225 k-points, 1,296-point k-mesh for the density of states): 29 s each on 16 vCPUs (AMD EPYC).", "Of these, the runs added for the analysis of the shells (methods run: r²SCAN) used 7.7 vCPU-minutes.", "Of these, the runs added for the analysis of the Fermi level (methods run: r²SCAN) used 7.7 vCPU-minutes.", "A calculation may also rest on runs that weren't added for it."]}}